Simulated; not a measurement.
{"step": "NH2NH* → NHNH* + H*", "face": "β-Mo₂N(001)", "about": "Part of a network of reactions for the thermal atomic layer deposition of Mo2N on itself. The slab was cut from the crystal at rev-vdW-DF2's lattice (a = 4.244, c = 7.987 Å), and is 10.3 Å thick, with its lowest 67% of atoms held and Mo and N outermost. In rev-vdW-DF2 it had the lowest surface energy of 12 endings with the film's own formula, of 8 low-index faces that aren't polar, each in its smallest cell. In rev-vdW-DF2's tests of this slab with Cl, CO and an adatom, a finer k-mesh than the energies' moved an energy of adsorption by up to 0.03 eV (1.3%), a wider cell (where the site was the same) by 0.01 eV (0.4%), and more held layers by 0.01 eV (0.6%), where the percentages are of those energies' mean size. In rev-vdW-DF2 3.5% of the bulk crystal's phonon modes are imaginary, down to 125i cm⁻¹, so it may distort, though this slab didn't. By that functional's static energies this ending would take up more N wherever the film is stable, so a lone fragment here binds to a face that would probably be partly covered. Vibrations are taken on a rigid slab, so by the reduced mass the stretch of a bond to one of its N, other than H's, can be a quarter or more too low. The film is taken to be this form of the crystal, though it may grow in another, or be amorphous.", "method": "Plane-wave PAW DFT in our DFT code. rev-vdW-DF2 made the structures and vibrations, from starts that learned potentials proposed, and r²SCAN+rVV10, optB88-vdW and RPBE are single points on those structures. optB88-vdW is close kin to rev-vdW-DF2, so their agreement shows little, and RPBE has no dispersion, so it binds large fragments too weakly. A star marks what is adsorbed. Each fragment is alone in its cell on a clean face, where a film that grows is crowded and rough. Energies are electronic, with no zero-point energy unless they say so. The slab is Mo72N36, with its lowest 72 atoms held, in a cell of 1.08 nm² by 25 Å, with a dipole correction. Its k-mesh is 2×2 shifted for structures and 3×3 shifted for energies, which are extrapolated from a Gaussian smearing of 0.2 eV. Each energy had a search for lower electronic states. rev-vdW-DF2's also tested for a magnet, and the other methods have spin only where it found one. Wavenumbers are with the slab held still, so by the reduced mass the stretch of a bond to one of its atoms is too low, by up to about half where that atom is much the lighter. Reactants and products are each at their lowest found, and apart, from runs that aren't among those timed here. Atoms count as bonded within 1.22 times the sum of their covalent radii plus 0.1 Å, and hollows of different stacking aren't told apart.", "search": "The learned potential PET-MAD began 18 scans and 40 guesses with the bonds half made, and refined the lowest, which it also tried at 24 other places. Another learned potential climbed from 32 copies of the lowest tops. DFT tried 2 of the lowest paths, and a lower one may exist. Moves between sites and conformers are taken to be faster than the step. One calculator jumped between all these structures, which is the likely cause of any warning on its trajectory's energy.", "known_errors": ["Against 15 barriers of small molecules on Ru, Rh, Ir and NiAl, derived from measurements (three are those of functionals that match molecular beams, one of them RPBE), the mean absolute error was 0.41 eV (46% of the mean size) in rev-vdW-DF2, 0.50 (55%) in r²SCAN+rVV10, 0.35 (39%) in optB88-vdW and 0.16 (18%) in RPBE. On average rev-vdW-DF2 put the 7 from the gas 0.56 eV (77%) too low, the 5 splittings on the surface 0.29 eV (31%) too low and the 3 recombinations 0.28 eV (22%) too high. In rev-vdW-DF2, 29 differences between them of over 0.2 eV (0.87 on average) were 58% off, and 86% had the right sign. So rev-vdW-DF2 missed our pass mark (0.2 eV and 25%, with differences under 50% off and 85% right in sign). RPBE met it. Trends between faces are barely tested. No measured case had a halogen, a precursor or a large ligand, or was on Mo or a silicide.", "A random 162 steps were searched again on PET-MAD alone, about three times as hard and from another seed. In rev-vdW-DF2 its top was over 0.1 eV lower (about 14% of a typical barrier) in 24, and that much higher in 11. Only 10 of the lower ones were converged saddles that lead to the products, and those were at most 0.5 eV lower.", "As a test of the program alone, VASP made r²SCAN+rVV10 single points on the same structures for 1099 steps of smaller fragments without spin. Its barriers differed from our DFT code's by a mean 0.004 eV (0.6% of their mean size), and by at most 0.03."], "outcome": "The top is a saddle that was converged on DFT's forces, with a negative curvature along its mode. DFT relaxations from its two sides gave the structures before and after it. Those could stop at 0.05 eV/Å, so either may be a shelf and no true minimum.", "top_above_the_reactants_eV": {"rev-vdW-DF2": 0.77, "r²SCAN+rVV10": 0.86, "optB88-vdW": 0.8, "RPBE": 0.88, "range": "0.11 eV, 13% of their mean size (0.09 eV without RPBE)"}, "reaction_energy_eV": {"rev-vdW-DF2": -0.75, "r²SCAN+rVV10": -0.69, "optB88-vdW": -0.68, "RPBE": -0.58, "range": "0.17 eV, 25% of their mean size (0.07 eV without RPBE)", "signs": "agree"}, "rates": {"about": "By transition-state theory, at kT/h over the highest in free energy of the top and the two sides, with no tunnelling, diffusion or count of equivalent paths. Where two fragments meet, a constant is per site, and is to be multiplied by both coverages. The adsorbate's atoms vibrate harmonically on a rigid slab, with imaginary modes and those under 50 cm⁻¹ raised to that, which understates the entropy of what is loosely bound.", "°C": [200, 300, 400], "forward": {"rev-vdW-DF2_zero_point_change_to_the_top_eV": -0.18, "rev-vdW-DF2_prefactor_over_the_top_at_300_°C_per_s": "6.2e+12", "log10_rate_constant_per_s": {"rev-vdW-DF2": [6.5, 7.7, 8.5], "r²SCAN+rVV10": [5.5, 6.9, 7.8], "optB88-vdW": [6.2, 7.4, 8.2], "RPBE": [5.3, 6.6, 7.6], "range": [1.2, 1.1, 0.9], "range_without_RPBE": [1.0, 0.8, 0.7]}}, "backward": {"rev-vdW-DF2_zero_point_change_to_the_top_eV": 0.03, "rev-vdW-DF2_prefactor_over_the_top_at_300_°C_per_s": "9.1e+12", "log10_rate_constant_per_s": {"rev-vdW-DF2": [-3.6, -0.7, 1.4], "r²SCAN+rVV10": [-3.9, -1.0, 1.1], "optB88-vdW": [-3.1, -0.3, 1.7], "RPBE": [-3.0, -0.2, 1.8], "range": [0.9, 0.8, 0.7], "range_without_RPBE": [0.8, 0.7, 0.6]}}}, "in_rev-vdW-DF2": {"apart": {"NH2NH*": "N to 2 Mo; N to 1 Mo", "H*": "H to 4 Mo", "NHNH*": "N to 2 Mo (×2)"}, "along_the_path": {"before": {"eV_against_the_top_on_the_structures_mesh": -0.76, "parting_N3–H5_Å": 1.03, "bonded": "N to 2 Mo; N to 1 Mo"}, "top": {"eV_against_the_top_on_the_structures_mesh": 0.0, "parting_N3–H5_Å": 1.38, "bonded": "N to 2 Mo (×2); H to 1 Mo"}, "after": {"eV_against_the_top_on_the_structures_mesh": -1.43, "parting_N3–H5_Å": 3.26, "bonded": "N to 2 Mo (×2); H to 2 Mo"}}, "at_the_top": {"bonds_to_the_slab_Å": {"N1–Mo(s)": [2.21, 2.23], "N3–Mo(s)": [2.21, 2.5], "H5–Mo(s)": [1.86]}, "own_bonds_Å": {"N1–H2": 1.03, "N1–N3": 1.43, "N3–H4": 1.03}, "bader_charge_e": -0.73, "bader_charges_e": {"N1": -0.79, "H2": 0.35, "N3": -0.68, "H4": 0.37, "H5": 0.01}, "work_function_eV": {"clean": 4.15, "with_it": 3.65}, "d_band_centre_of_the_bonded_atoms_when_clean_eV": -0.3, "largest_move_of_a_slab_atom_Å": 0.12, "wavenumbers_cm-1": "1229i 221 291 379 399 448 630 804 878 972 1193 1337 1549 3290 3327", "structure_Å": "N1 0.00 0.00 1.30; H2 -0.44 0.05 2.22; N3 1.43 -0.09 1.41; H4 1.71 -0.35 2.36; H5 2.06 1.13 1.50; Mo(s) -0.70 -1.34 -0.32; Mo(s) -0.67 1.49 -0.23; Mo(s) 2.25 1.55 -0.30; Mo(s) 2.20 -1.35 -0.24"}}, "run_times": ["a search for a fragment's poses with the learned potential PET-MAD (113 atoms): 312 s on 16 vCPUs (AMD EPYC).", "a search for a step's saddles with the learned potential PET-MAD (113 atoms): 1,873 s on 16 vCPUs (Intel Xeon).", "rev-vdW-DF2 search for a saddle and its ends in our DFT code, with the learned potential PET-MAD choosing the steps (113 atoms): 1,369 s on 16 vCPUs (Intel Xeon).", "rev-vdW-DF2 relaxation of a slab in our DFT code (108 atoms): 56 s on 16 vCPUs (AMD EPYC).", "rev-vdW-DF2 single point on a slab in our DFT code, with a search for lower electronic states, 3 runs (108 to 113 atoms): 35 to 903 s each on 16 vCPUs (AMD EPYC, Intel Xeon).", "r²SCAN+rVV10 single point on a slab in our DFT code, with a search for lower electronic states, 2 runs (108 to 113 atoms): 210 to 332 s each on 16 vCPUs (AMD EPYC, Intel Xeon).", "optB88-vdW single point on a slab in our DFT code, with a search for lower electronic states, 2 runs (108 to 113 atoms): 63 to 247 s each on 16 vCPUs (AMD EPYC, Intel Xeon).", "RPBE single point on a slab in our DFT code, with a search for lower electronic states, 2 runs (108 to 113 atoms): 63 to 180 s each on 16 vCPUs (AMD EPYC, Intel Xeon).", "searches for saddles and their ends with a learned potential, and not DFT (113 atoms): 13 s on one shared H100.", "rev-vdW-DF2 force constants of an adsorbate by finite differences in our DFT code (113 atoms): 521 s on 16 vCPUs (AMD EPYC)."]}